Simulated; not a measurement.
{"formula": "La3FeGa3Ge2", "space_group": "P-62m", "property": "magnetic ground state among collinear orders", "method": {"name": "r²SCAN", "program": "dft", "known_error": "On metals of V to Ni other than oxides and halides in our tests, it told rightly whether a magnet has a net moment or is an antiferromagnet in 82 of 96, made strong magnets' net moments 14% too large on average, and gave moments to 13 of 22 that have no magnetic order. Its competing phases and elements may have used any of our builds. Put on one zero, their energies agreed within 0.13 meV per atom in nine of ten, but about one magnetic run in fifty ended in another state."}, "notes": ["The moments are spins alone, and a site's is that within a sphere whose radius is about 0.4 of its atom's shortest bond.", "r²SCAN puts the magnetic metals Cr, Fe and Co too low in energy beside many of their compounds, so one that has been made can seem unstable, most of all where that element is among its competing phases.", "Plain r²SCAN's moments in the antiferromagnetic metals that we tested were about right where the measured ones are large, but 1 to 2 μB too high where those are about 2 μB or less. Plain r²SCAN also gives moments, small or large, to many metals that have no magnetic order."], "caution": "Some of these results are doubtful; see the notes after them.", "values": {"magnetic_order": "antiferromagnetic", "kind_of_order_is_decided_in_this_method": true, "net_moment_μB_per_formula_unit": 0.0, "site_moments_μB": {"La": [0.03, -0.03], "Fe": [2.49, -2.49]}, "list_of_orders_from_another_structure_or_filling": [{"order": "the ground state's order (spins opposed in all of the Fe–Fe pairs at 4.36 Å and 1/3 at 7.30 Å)", "energy_meV_per_magnetic_atom": -268}, {"order": "spins opposed in all of the Fe–Fe pairs at 4.36 Å and 2/3 at 7.30 Å", "energy_meV_per_magnetic_atom": -257}, {"order": "spins opposed in all of the Fe–Fe pairs at 4.36 Å and none at 7.30 Å", "energy_meV_per_magnetic_atom": -242}, {"order": "spins opposed in none of the Fe–Fe pairs at 4.36 Å and 2/3 at 7.30 Å", "energy_meV_per_magnetic_atom": -104}, {"order": "parallel spins", "energy_meV_per_magnetic_atom": 0}]}, "structure": {"cell": {"a": 7.326, "c": 4.343}, "sites": [["La", "3f", 0.4015, 0, 0], ["Fe", "1a", 0, 0, 0], ["Ga", "3g", 0.7808, 0, 0.5], ["Ge", "2d", "1/3", "2/3", 0.5]], "relaxed_in": "r²SCAN", "starting_structure": "a calculated one from the Alexandria database"}, "ground_state": {"method": "r²SCAN", "program": "dft", "energy_above_hull_meV_per_atom": 141}, "notes_on_the_results": {"notes": ["By their coarse meshes of k-points, the list's energies can be several meV off.", "The runs in the list of orders had another structure, spin state or filling of the orbitals than the ground state, so their energies don't measure the coupling of its spins.", "Spins are opposed in all of the Fe–Fe pairs at 4.34 Å. The spins form (102) layers 2.1 Å apart, two up and two down.", "This is the lowest state found from six collinear starts. The list's distances and energies, per Fe, are from rougher runs with fewer k-points, on the structure to which parallel spins first relaxed. With the two compared states relaxed and with the full k-points, this state lies 146 meV per Fe below parallel spins. The list leaves out the state without moments, which lies at +210.", "Parallel spins gain 138 meV per Fe by a distortion that changes the crystal's symmetry, to which an opposed order led, and the comparison allows for that.", "In its magnetic order, a distortion shifts atoms by up to 0.07 Å, which is averaged out in the structure that is given."]}}